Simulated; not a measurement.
{"formula": "Sr3Zn3In", "space_group": "C2/m", "property": "plasma frequency and Fermi velocity", "method": {"name": "r²SCAN", "program": "The DFT code and BoltzTraP2 26.3.1", "known_error": "In our tests on 28 metals, its plasma frequencies missed the measured ones by 13% in the median and were mostly too high, most of all in the magnets Fe and FeSn, at 1.7 and 2.6 times the measured."}, "notes": ["BoltzTraP2 interpolated the bands from 2881 irreducible k-points. The sums over the Fermi surface are at 300 K, without spin–orbit coupling. The plasma frequency is Drude's, unscreened. All electrons are taken to have one mean free path λ, which isn't calculated. Correlations that make electrons heavier are left out.", "These are the figures of the magnetic order that is given, and can change much with that order."], "caution": "The crystal's structure or ground state is in some doubt; see the notes after the results.", "values": {"plasma_frequency_eV": 2.93, "rms_fermi_velocity_1e5_m_per_s": 3.93, "resistivity_times_mean_free_path_1e-16_ohm_m2": 24.6, "lowest_plasma_frequency_eV": 1.84, "highest_plasma_frequency_eV": 3.66, "resistivity_times_mean_free_path_along_best_axis_1e-16_ohm_m2": 16.4, "resistivity_times_mean_free_path_along_worst_axis_1e-16_ohm_m2": 53.8, "spin_polarisation_of_current_percent": 5}, "structure": {"cell": {"a": 11.497, "b": 4.798, "c": 15.9, "beta": 110.21}, "sites": [["Sr", "4i", 0.0432, 0, 0.3882], ["Sr", "4i", 0.1059, 0, 0.9228], ["Sr", "4i", 0.2598, 0, 0.2316], ["Zn", "4i", 0.3756, 0, 0.4607], ["Zn", "4i", 0.4105, 0, 0.9223], ["Zn", "4i", 0.4412, 0, 0.7711], ["In", "4i", 0.2494, 0, 0.6047]], "relaxed_in": "r²SCAN", "starting_structure": "a guess, made by putting other elements into a known structure and scaling its cell"}, "ground_state": {"method": "r²SCAN", "program": "dft", "energy_above_hull_meV_per_atom": 32, "magnetic_order": "ferromagnetic", "kind_of_order_is_decided_in_this_method": false}, "notes_on_the_results": {"notes": ["The plasma frequency is 3.66 eV along b, 3.00 at 6° from the normal to the ab plane and 1.84 at 6° from a, with a root mean square of 2.93.", "The resistivity times λ is 16.4 × 10⁻¹⁶ Ω m² along b, 23.7 at 7° from the normal to the ab plane and 53.8 at 7° from a, with a harmonic mean of 24.6.", "The mean plasma frequency is 2.12 eV for the majority spin and 2.02 eV for the minority spin, which add in squares. In these sums the two spins have 0.32 and 0.30 states per eV and atom, with root-mean-square velocities of 3.95 and 3.91 × 10⁵ m/s. With one relaxation time, the current's spin polarisation is 5%, in favour of the majority spin.", "The remaining notes are on the crystal's structure and ground state.", "Another structure of this formula, one from Alexandria in space group Cmcm, lies 16 meV per atom below the crystal.", "The magnetic order is undecided, since no order with opposed spins was tried. DFT often gives a metal weak moments that the real one lacks, so this one's may not be real."]}, "run_times": {"this_property": ["r²SCAN single point with band energies, 11 runs (14 atoms, 288 k-points, spin-polarised): from 97 s (bands at 148 k-points) to 4.6 min (bands at 1,009 k-points) on 16 vCPUs (Intel Xeon), summing to 32 min.", "BoltzTraP2, band interpolation and Boltzmann transport, 5 runs (14 atoms, 18 bands): from 3 s (64 irreducible k-points) to 48 s (2,881 irreducible k-points) on 4 vCPUs (AMD EPYC), summing to 67 s.", "Together these used 8.7 vCPU-hours."]}}